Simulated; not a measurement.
{"formula": "BaCuScTe2Se", "space_group": "Cmcm", "property": "point defect", "of": {"defect": "Cu vacancy"}, "method": {"name": "HSE06 supercell at one k-point, with the atoms held where r²SCAN+rVV10 left them after a search in PBEsol, and corrected for its size", "program": "VASP 6.6.1, with our DFT code for the band gap and the permittivities, and pydefect 0.10.1 for the correction"}, "notes": ["Charges from +1 to −1 were calculated, in a supercell of 48 atoms whose images lie 9.6 Å apart. There, at one mean-value k-point, away from Γ, VASP relaxed seven defect structures with PBEsol, and then, with r²SCAN+rVV10, the best at each charge that the defect held. A relaxation stops, often at its first step in the second functional, once it is predicted to gain under 4 meV more in the first or 8 meV in the second, and that gain is counted. One that runs out of steps may have up to 50 meV left. The size correction (after Kumagai and Oba) uses a static permittivity of 15 to 25 by axis.", "A shallow level's depth isn't the hybrid's own, since the model takes its mass and permittivity from the study in r²SCAN.", "The remaining notes are on the crystal's structure and ground state.", "r²SCAN+rVV10 puts Cu's and Ag's filled d levels too high, so such a compound's gap is typically 0.6 to 1.1 eV too narrow, and can close.", "With spin–orbit coupling a gap in r²SCAN+rVV10 is usually too narrow, so it needn't be nearer the real one than the gap without."], "caution": "Some of these results are doubtful; see the notes after them.", "structure": {"cell": {"a": 4.225, "b": 14.522, "c": 10.556}, "sites": [["Ba", "4c", 0, 0.2656, 0.25], ["Cu", "4c", 0, 0.5277, 0.25], ["Sc", "4a", 0, 0, 0], ["Te", "8f", 0, 0.3652, 0.5535], ["Se", "4c", 0, 0.9393, 0.25]], "relaxed_in": "r²SCAN+rVV10", "starting_structure": "a calculated one from the Open Quantum Materials Database"}, "values": {"host_band_gap_eV": 1.01, "stable_charges": [0, -1], "transition_levels": [{"charges": "0/-1", "above_valence_band_eV": 0.01, "below_conduction_band_eV": 1.0, "kind": "shallow acceptor"}]}, "ground_state": {"method": "r²SCAN+rVV10", "program": "our DFT code", "energy_above_hull_meV_per_atom": 4, "magnetic_order": "none"}, "notes_on_the_results": {"notes": ["VASP then ran HSE06 on two of the defect's structures and on the perfect cell, with the atoms held. Those are the states that were stable in r²SCAN or might become so, and the hybrid hasn't tested any other charge. The valence-band top is the perfect cell's highest level, moved by r²SCAN's step from its k-point to the true top, and the gap of 1.0 eV is HSE06's by our DFT code. These values leave out spin–orbit coupling, which narrows the ground state's gap by 0.14 eV.", "As the Fermi level rises through the gap, the defect's charge goes from 0 to −1. (0/−1) is shallow: no deeper state of its hole was found, and a hydrogen-like model with a calculated band mass of 0.4 free-electron masses binds it by roughly 0.015 eV. No positive state was found to be stable in the gap.", "Counting from the valence-band top, the study from r²SCAN+rVV10's energies, in the same gap, has (0/−1) shallow, about 0.015 eV from the valence-band top by a hydrogen-like model.", "At a charge of −1, its 2 nearest Se (at first 2.47 Å away) move about 0.05 Å outwards, and its 2 nearest Te (at first 2.59 Å away) move about 0.05 Å inwards.", "In HSE06 some of the charge is in a band at a charge of 0, so that state is left out.", "These further numbers aren't settled. A state at a charge of 0 isn't counted, since some of the charge is in a band. If it is counted, then by HSE06's own states, at 0 and −1, (0/−1) lies 0.12 eV inside the valence band. The energy of so spread a hole depends on the cell. At its one k-point, the perfect crystal's highest filled level lies 0.30 eV below the valence-band top, and the hole gains up to 0.10 eV by exchange with itself."], "on_the_method": {"known_error": "This sort of defect wasn't checked systematically, but donors' levels deeper than 0.1 eV were 0.3 eV from measured ones on average, and anion vacancies' 0.5 eV."}}, "run_times": {"this_property": ["Our DFT code, r²SCAN single point, 2 runs (12 atoms): 16 s (48 k-points) and 30 s (144 k-points) on 4 vCPUs (AMD EPYC).", "Our DFT code, r²SCAN single point with band energies (12 atoms, 96 k-points, bands at 99 k-points): 16 s on 16 vCPUs (AMD EPYC).", "Our DFT code, r²SCAN single point with band energies (12 atoms, 96 k-points, bands at 8 k-points): 22 s on 4 vCPUs (AMD EPYC).", "Our DFT code, HSE06 single point with band energies (12 atoms, 81 k-points, bands at 1 k-point): 3.4 min on 16 vCPUs (AMD EPYC).", "Our DFT code, HSE06 single point (12 atoms, 81 k-points): 3.7 min on 16 vCPUs (AMD EPYC).", "Our DFT code, r²SCAN single point with band energies (12 atoms, 81 k-points, bands at 4 k-points): 14 s on 4 vCPUs (Intel Xeon).", "Our DFT code, r²SCAN DFPT Γ-point phonons, permittivity and Born charges with their ground state (12 atoms, 96 k-points, 324-point k-mesh for the density and further k-points of its own for the field's response): 3.1 min on 16 vCPUs (AMD EPYC).", "pydefect, finite-size charge corrections, 8 runs: 2 to 3 s each on 4 vCPUs (AMD EPYC), summing to 18 s.", "Its runs, timed or not, include those on the perfect crystal, and the semilocal search for the defect's structures."]}}